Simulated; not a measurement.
{"formula": "Cs3Ce2AcTe6", "space_group": "C2/m", "property": "electric field gradients and quadrupole couplings", "method": {"name": "r²SCAN+rVV10", "program": "dft", "known_error": "In our tests on 74 crystals, none a known magnet or with a U, 83 quadrupole couplings lay typically 10% from the measured ones, but small ones can be far off, and in four salts with nearly degenerate d orbitals Fe's Mössbauer splittings were mostly 1.6 to 3 times too large."}, "notes": ["The gradients are for atoms at rest. Vzz is the tensor's principal value of largest size. A coupling is the size of eQVzz/h, for the isotope's tabulated quadrupole moment Q (Stone, IAEA, INDC(NDS)-0833, 2021). A site's number counts its element's sites in the structure's order.", "Spin–orbit coupling is left out, which can move the gradients at and beside Ce and Te. In our tests it moved some heavy elements' by next to nothing, and Bi's in Bi₂Se₃ by over half.", "We haven't compared a gradient at Ac with measurement, so the known error doesn't cover it.", "The gradients are those of the magnetic state, whose order, uneven filling of the orbitals or slight distortion can give a site a gradient or an asymmetry that the structure's symmetry forbids. Where it makes a site's atoms differ, the largest is given. An NQR line leaves out the hyperfine field of that order, which would split it.", "The remaining notes are on the crystal's structure and ground state.", "r²SCAN leaves the 4f electron of trivalent Ce at the Fermi level, which can make an insulator a metal. A partly filled 4f shell has several states in r²SCAN, and a calculation can end in one that is up to 0.1 eV per atom above the lowest.", "r²SCAN+rVV10 can choose the wrong magnetic order, or give one to a crystal that really has none."], "caution": "The crystal's structure or ground state is in some doubt; see the notes after the results.", "structure": {"cell": {"a": 8.226, "b": 14.247, "c": 9.275, "beta": 107.21}, "sites": [["Cs", "2a", 0, 0, 0], ["Cs", "4g", 0, 0.3361, 0], ["Ce", "4h", 0, 0.167, 0.5], ["Ac", "2d", 0, 0.5, 0.5], ["Te", "4i", 0.2231, 0, 0.6985], ["Te", "8j", 0.2382, 0.3285, 0.6998]], "relaxed_in": "r²SCAN+rVV10", "starting_structure": "a calculated one from the Alexandria database"}, "values": {"sites": {"Cs1": {"Vzz_1e21_V_per_m2": -8.0, "asymmetry": 0.04, "Vzz_axis": "at 39° to its shortest bond (to Te)", "isotope": "133Cs", "quadrupole_coupling_size_MHz": 0.664, "highest_NQR_line_MHz": 0.142}, "Cs2": {"Vzz_1e21_V_per_m2": -7.87, "asymmetry": 0.0, "Vzz_axis": "at 44° to its shortest bond (to Te)", "isotope": "133Cs", "quadrupole_coupling_size_MHz": 0.652, "highest_NQR_line_MHz": 0.14}, "Ce": {"Vzz_1e21_V_per_m2": null}, "Ac": {"Vzz_1e21_V_per_m2": 7.22, "asymmetry": 0.06}, "Te1": {"Vzz_1e21_V_per_m2": -1.36, "asymmetry": 0.11}, "Te2": {"Vzz_1e21_V_per_m2": -1.29, "asymmetry": 0.29}}}, "ground_state": {"method": "r²SCAN+rVV10", "program": "dft", "energy_above_hull_meV_per_atom": 2, "magnetic_order": "antiferromagnetic"}, "notes_on_the_results": {"notes": ["In 10²¹ V/m², Vzz comes out as +1.39 (asymmetry 0.08) at Ce. That isn't given as a value, since the f shell may be partly filled, and this calculation can't be relied on for which of its orbitals are filled.", "The remaining notes are on the crystal's structure and ground state.", "Beside the open 4f shell of trivalent Ce, the gap in r²SCAN+rVV10 usually opens at the 4f levels, and one of this size was typically a third of HSE06's in our tests."]}, "run_times": {"this_property": ["r²SCAN+rVV10 single point with electric field gradients (12 atoms, 84 k-points, spin-polarised): 2.1 min on 16 vCPUs (Intel Xeon)."]}}